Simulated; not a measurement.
{"material": "monolayer HfS₂ on Fe(100)", "family": "contacts to monolayer semiconductors", "design": {"channel": "HfS2", "contact": "Fe", "face": "(100)"}, "method": "r²SCAN+rVV10 with PAW at 420 eV and 0.1 eV of Gaussian smearing relaxes one sheet on a slab at least 6.5 Å thick, from a structure that the learned potential PET-MAD has chosen and relaxed. A metal's values are the mean of two thicknesses. The free sheet's band edges are HSE06's, with spin–orbit shifts from r²SCAN in VASP.", "check_against_measurements": {"summary": "Against published spectra of 18 monolayers on clean conductors (such as those of Bruix et al.), hole barriers were 0.20 eV off (root mean square, and 0.64 at worst), and the change from one channel to another 0.13 eV off, while three monolayer transistors' electron barriers (Xing et al. and Liu et al.) were 0.16 to 0.63 eV under the calculated ones. The change from one contact to another is much less sure: in those spectra it was 0.23 eV off, no better than predicting no change (0.20), and in devices, mostly of thicker flakes that were calculated as one sheet, it was 0.34 eV off against 0.42, a gain that rests on one laboratory's series, with only 5 of 14 large calculated changes measured at half their size or more. One more measured contact gave no result, as its relaxation didn't settle. A later comparison, with one spectrum each of MoSSe, WSSe, PtTe₂, phosphorene, arsenene and PbI₂ (such as that of Sakano et al.), was worse: their hole barriers were 0.38 eV off (0.73 for phosphorene), and a change of channel 0.41 eV, against 0.73 for predicting none. Beyond those, only the dichalcogenides of Mo and W, PtSe₂, InSe and GaSe were compared. The other properties, the metallic compounds and most of the other contacts weren't.", "properties": {"electron barrier": {"bar": "missed, with an error of 0.23 eV in a change of contact in spectra, against 0.20 for predicting no change, though it met the bar in devices and, over all the spectra, for a change of channel", "least_change_taken_as_resolved": "0.45 eV"}, "hole barrier": {"bar": "missed, with an error of 0.23 eV in a change of contact in spectra, against 0.20 for predicting no change, though it met the bar in devices and, over all the spectra, for a change of channel", "least_change_taken_as_resolved": "0.45 eV"}}, "failed": {"a barrier's change between two contacts, against spectra": "an error in a change of 0.23 eV, against a bar of 0.40 and 0.20 for predicting no change, though it beat that against devices"}}, "no_result": "The atoms were still rearranging after 20 steps of relaxation.", "run_times": ["starting structure from the learned potential PET-MAD, 2 runs (138 to 155 atoms): 173 to 246 s each on 16 vCPUs (AMD EPYC).", "r²SCAN+rVV10 relaxation in our DFT code, 6 runs (138 to 155 atoms): 5,759 to 6,417 s each on 60 vCPUs (AMD EPYC)."]}